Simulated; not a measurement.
{"material": "GaGeTe on WSi₂N₄", "family": "stacked monolayers of unlike semiconductors", "design": {"first": "WSi2N4", "second": "GaGeTe"}, "what": "The band offsets of one monolayer on another. The barrier for an electron is the second sheet's conduction edge less the first's, and for a hole the first's valence edge less the second's. Where a sheet's two faces are of different elements, the one named last faces the other sheet. A polar sheet's free structure may be given either way up. No sheet's stability was tested. Structures are Cartesian, in Å.", "method": "Each free sheet is relaxed in r²SCAN+rVV10 within its structure type, after a rough relaxation in PBEsol. Its band edges against the vacuum are HSE06's, with r²SCAN's shift by spin–orbit coupling. A slightly strained common cell, relaxed in r²SCAN+rVV10, adds the dipole that joining makes. It stands for a twisted or incommensurate stack, on which the spacing and binding depend. The sheets' mixing of states and screening of each other are left out, as are excitons, and an alloy is one ordered cell. All is in VASP, without spin polarisation.", "check_against_measurements": {"summary": "No barrier for electrons was scored against a measurement in this family. Five between dichalcogenides of Mo, W or Pt were missed by 0.07 eV on average (Baranowski 2017, Li 2021, Catanzaro 2023, Zhao 2024, Zhang 2025). The one that was found for another sheet, from MoS₂ into BN, is converted from two measurements for holes that disagree (Xing 2020, Huberich 2026), and the calculation is 1.3 eV under their mean. The barrier for holes failed its check, mostly through doubtful measurements that it missed by up to 2.8 eV, as from WSe₂ into SnS₂ (Zribi 2019). It was 0.4 to 0.5 eV too small into BN from three dichalcogenides (Ulstrup 2019, Sushko 2020, Magorrian 2022), and 0.4 too large from MoSe₂ into PbI₂ (Xiao 2020). From WS₂ into GaS it is 0.97 eV, against 0.58 for stoichiometric GaS and 0.92 for a sulphur-poor film (Lu 2021). The least change below is a guess from those misses. No binding energy was checked.", "properties": {"barrier for electrons": {"bar": "unchecked", "least_change_taken_as_resolved": "0.6 eV"}}, "failed": {"barrier for holes": "an error in a change of 1.12 eV, against a bar of 0.35 and 1.07 for predicting no change, mostly through three doubtful measurements among nine"}}, "caution": "Some of these results are doubtful; see the notes after them.", "first": {"name": "WSi2N4", "formula": "WSi2N4", "structure_type": "seven planes, like MoSi₂N₄", "edges_against_the_facing_vacuum_eV": {"r2SCAN": {"valence": -5.199, "conduction": -2.913}, "HSE06": {"valence": -5.583, "conduction": -2.824}, "HSE06_with_spin_orbit_shift": {"valence": -5.598, "conduction": -2.868}}, "edges_in_this_cell's_zone": ["Γ", "K"], "gap_eV": 2.73, "least_direct_gap_eV": 2.76, "vacuum_rise_from_far_to_facing_side_eV": 0.0, "before_relaxing": {"symbols": ["N", "Si", "N", "W", "N", "Si", "N"], "cell": [[2.9484, 0.0, 0.0], [-1.4742, 2.553389, 0.0], [0.0, 0.0, 21.318539]], "positions": [[1.4742, 0.85113, 7.0], [0.0, 1.70226, 7.643982], [0.0, 1.70226, 9.463982], [0.0, 0.0, 10.659269], [0.0, 1.70226, 11.854557], [0.0, 1.70226, 13.674557], [1.4742, 0.85113, 14.318539]]}, "relaxed": {"symbols": ["N", "Si", "N", "W", "N", "Si", "N"], "cell": [[2.895136, 0.0, 0.0], [-1.447568, 2.507261, 0.0], [0.0, 0.0, 20.969224]], "positions": [[1.447568, 0.835754, 7.0], [0.0, 1.671507, 7.492922], [0.0, 1.671507, 9.227917], [0.0, -0.0, 10.484612], [0.0, 1.671507, 11.741307], [0.0, 1.671507, 13.476302], [1.447568, 0.835754, 13.969224]]}}, "second": {"name": "GaGeTe", "formula": "GaGeTe", "structure_type": "a honeycomb of Ge between two of GaTe", "edges_against_the_facing_vacuum_eV": {"r2SCAN": {"valence": -5.167, "conduction": -3.912}, "HSE06": {"valence": -5.391, "conduction": -3.722}, "HSE06_with_spin_orbit_shift": {"valence": -5.299, "conduction": -3.714}}, "edges_in_this_cell's_zone": ["0.07 Å⁻¹ from Γ", "Γ"], "gap_eV": 1.585, "least_direct_gap_eV": 1.588, "vacuum_rise_from_far_to_facing_side_eV": 0.0, "before_relaxing": {"symbols": ["Ga", "Ge", "Te", "Ge", "Ga", "Te"], "cell": [[4.131088, 0.0, 0.0], [-2.065544, 3.577627, 0.0], [0.0, 0.0, 22.272338]], "positions": [[0.0, 0.0, 14.005395], [0.0, 0.0, 11.530852], [0.0, 2.385085, 15.272338], [2.065544, 1.192542, 10.741486], [2.065544, 1.192542, 8.266943], [0.0, 2.385085, 7.0]]}, "relaxed": {"symbols": ["Ga", "Ge", "Te", "Ge", "Ga", "Te"], "cell": [[4.049257, 0.0, 0.0], [-2.024629, 3.50676, 0.0], [0.0, 0.0, 22.171237]], "positions": [[0.0, 0.0, 13.910005], [0.0, 0.0, 11.484491], [0.0, 2.33784, 15.171237], [2.024629, 1.16892, 10.686745], [2.024629, 1.16892, 8.261232], [0.0, 2.33784, 7.0]]}}, "alignment": "type I, with both carriers lowest in GaGeTe", "barriers_from_first_into_second_eV": {"electron": -0.739, "hole": -0.407}, "stack": {"principal_strains": [[0.029, 0.029], [-0.0267, -0.0267]], "spacing_A": 3.627, "rigid_binding_meV_per_A2": 16.81, "rise_of_second_sheet_by_the_dipole_eV": 0.107, "before_relaxing": {"symbols": ["N", "Si", "N", "W", "N", "Si", "N", "N", "Si", "N", "W", "N", "Si", "N", "N", "Si", "N", "W", "N", "Si", "N", "N", "Si", "N", "W", "N", "Si", "N", "N", "Si", "N", "W", "N", "Si", "N", "N", "Si", "N", "W", "N", "Si", "N", "N", "Si", "N", "W", "N", "Si", "N", "Ga", "Ge", "Te", "Ge", "Ga", "Te", "Ga", "Ge", "Te", "Ge", "Ga", "Te", "Ga", "Ge", "Te", "Ge", "Ga", "Te", "Ga", "Ge", "Te", "Ge", "Ga", "Te"], "cell": [[7.882215, 0.0, 0.0], [3.941107, 6.826198, 0.0], [0.0, 0.0, 32.425461]], "positions": [[8.44523, 6.176084, 7.0], [7.882215, 4.550799, 7.492922], [7.882215, 4.550799, 9.227917], [9.571261, 4.875856, 10.484612], [7.882215, 4.550799, 11.741307], [7.882215, 4.550799, 13.476302], [8.44523, 6.176084, 13.969224], [6.193168, 4.225742, 7.0], [5.630154, 2.600456, 7.492922], [5.630154, 2.600456, 9.227917], [7.319199, 2.925513, 10.484612], [5.630154, 2.600456, 11.741307], [5.630154, 2.600456, 13.476302], [6.193168, 4.225742, 13.969224], [3.941107, 2.275399, 7.0], [3.378092, 0.650114, 7.492922], [3.378092, 0.650114, 9.227917], [5.067138, 0.975171, 10.484612], [3.378092, 0.650114, 11.741307], [3.378092, 0.650114, 13.476302], [3.941107, 2.275399, 13.969224], [1.689046, 0.325057, 7.0], [5.067138, 5.52597, 7.492922], [5.067138, 5.52597, 9.227917], [6.756184, 5.851027, 10.484612], [5.067138, 5.52597, 11.741307], [5.067138, 5.52597, 13.476302], [1.689046, 0.325057, 13.969224], [3.378091, 5.200913, 7.0], [2.815077, 3.575628, 7.492922], [2.815077, 3.575628, 9.227917], [4.504123, 3.900685, 10.484612], [2.815077, 3.575628, 11.741307], [2.815077, 3.575628, 13.476302], [3.378091, 5.200913, 13.969224], [9.008245, 3.25057, 7.0], [8.445231, 1.625285, 7.492922], [8.445231, 1.625285, 9.227917], [2.252061, 1.950342, 10.484612], [8.445231, 1.625285, 11.741307], [8.445231, 1.625285, 13.476302], [9.008245, 3.25057, 13.969224], [6.756184, 1.300228, 7.0], [10.134276, 6.501141, 7.492922], [10.134276, 6.501141, 9.227917], [0.0, 0.0, 10.484612], [10.134276, 6.501141, 11.741307], [10.134276, 6.501141, 13.476302], [6.756184, 1.300228, 13.969224], [2.280554, 3.583099, 18.515456], [2.280554, 3.583099, 20.94097], [4.251107, 2.445399, 17.254224], [2.280553, 1.307699, 21.738716], [2.280553, 1.307699, 24.164229], [4.251107, 2.445399, 25.425461], [6.221661, 3.583099, 18.515456], [6.221661, 3.583099, 20.94097], [8.192215, 2.445399, 17.254224], [6.221661, 1.307699, 21.738716], [6.221661, 1.307699, 24.164229], [8.192215, 2.445399, 25.425461], [0.31, 0.17, 18.515456], [0.31, 0.17, 20.94097], [6.221661, 5.858498, 17.254224], [4.251107, 4.720798, 21.738716], [4.251107, 4.720798, 24.164229], [6.221661, 5.858498, 25.425461], [4.251107, 0.17, 18.515456], [4.251107, 0.17, 20.94097], [10.162768, 5.858498, 17.254224], [8.192214, 4.720798, 21.738716], [8.192214, 4.720798, 24.164229], [10.162768, 5.858498, 25.425461]]}, "relaxed": {"symbols": ["N", "Si", "N", "W", "N", "Si", "N", "N", "Si", "N", "W", "N", "Si", "N", "N", "Si", "N", "W", "N", "Si", "N", "N", "Si", "N", "W", "N", "Si", "N", "N", "Si", "N", "W", "N", "Si", "N", "N", "Si", "N", "W", "N", "Si", "N", "N", "Si", "N", "W", "N", "Si", "N", "Ga", "Ge", "Te", "Ge", "Ga", "Te", "Ga", "Ge", "Te", "Ge", "Ga", "Te", "Ga", "Ge", "Te", "Ge", "Ga", "Te", "Ga", "Ge", "Te", "Ge", "Ga", "Te"], "cell": [[7.882215, 0.0, 0.0], [3.941107, 6.826198, 0.0], [0.0, 0.0, 32.767018]], "positions": [[8.445973, 6.176739, 7.000108], [7.882811, 4.551494, 7.460675], [7.882702, 4.55115, 9.199924], [9.571584, 4.876713, 10.432245], [7.882274, 4.551906, 11.664385], [7.882896, 4.551797, 13.403665], [8.443871, 6.177356, 13.86589], [6.193643, 4.226527, 7.000069], [5.630785, 2.601148, 7.460646], [5.630906, 2.600558, 9.199925], [7.319914, 2.92592, 10.432421], [5.632125, 2.600699, 11.663051], [5.63047, 2.600029, 13.401753], [6.194162, 4.223978, 13.865565], [3.941705, 2.27612, 7.000005], [3.378715, 0.650832, 7.460559], [3.378503, 0.650377, 9.19974], [5.067699, 0.975268, 10.432585], [3.377715, 0.648801, 11.662089], [3.377496, 0.65044, 13.400338], [3.9401, 2.275089, 13.850238], [1.689558, 0.325808, 7.000056], [5.067645, 5.526798, 7.460804], [5.067328, 5.526573, 9.200188], [6.756474, 5.851114, 10.431843], [5.068884, 5.525996, 11.664749], [5.068773, 5.526049, 13.404328], [1.688852, 0.32722, 13.863373], [3.378595, 5.201766, 7.000079], [2.815653, 3.576386, 7.460446], [2.815492, 3.576219, 9.199548], [4.504985, 3.901076, 10.431897], [2.815467, 3.57712, 11.660699], [2.816442, 3.576412, 13.398247], [3.380953, 5.199501, 13.861948], [9.008695, 3.251157, 7.000045], [8.445776, 1.625939, 7.460894], [8.445388, 1.625367, 9.200366], [2.252192, 1.950635, 10.431935], [8.445104, 1.626232, 11.665141], [8.445541, 1.627081, 13.404897], [9.011408, 3.253768, 13.85986], [6.756769, 1.300873, 7.0], [10.134924, 6.501941, 7.461014], [10.135051, 6.501795, 9.20063], [0.000383, 0.00033, 10.433676], [10.13437, 6.501413, 11.666211], [10.134767, 6.501068, 13.406625], [6.755807, 1.3006, 13.867206], [2.280432, 3.58583, 18.795099], [2.278957, 3.583647, 21.209391], [4.256354, 2.448514, 17.495613], [2.279095, 1.30729, 22.042954], [2.275586, 1.303127, 24.45663], [4.247588, 2.441786, 25.766454], [6.226358, 3.586469, 18.799453], [6.221807, 3.583435, 21.211525], [8.192727, 2.443249, 17.487449], [6.220669, 1.306815, 22.043033], [6.217051, 1.302627, 24.456691], [8.188563, 2.44194, 25.766716], [0.311912, 0.170443, 18.795949], [0.308818, 0.169373, 21.20961], [6.223831, 5.857664, 17.486421], [4.250214, 4.719814, 22.043158], [4.246209, 4.715862, 24.456709], [6.218048, 5.855118, 25.76625], [4.252684, 0.170579, 18.797828], [4.249476, 0.169825, 21.210688], [10.16136, 5.86196, 17.486284], [8.191584, 4.72044, 22.044481], [8.187926, 4.716033, 24.457176], [10.159483, 5.855109, 25.767018]]}}, "notes_on_the_results": {"warnings": ["One barrier is too near zero for this method to settle the type of alignment."]}, "run_times": ["r²SCAN+rVV10 relaxation of a free sheet in VASP, on 11×11 k-points (7 atoms): 219 s on 16 vCPUs (AMD EPYC).", "r²SCAN and HSE06 bands of a free sheet in VASP, on 18×18 k-points (7 atoms): 476 s on 16 vCPUs (Intel Xeon).", "r²SCAN bands of a free sheet with spin–orbit coupling in VASP, on 36×36 k-points (7 atoms): 925 s on 16 vCPUs (AMD EPYC).", "r²SCAN+rVV10 relaxation of a free sheet in VASP, on 8×8 k-points (6 atoms): 556 s on 16 vCPUs (AMD EPYC).", "r²SCAN and HSE06 bands of a free sheet in VASP, on 12×12 k-points (6 atoms): 1,013 s on 16 vCPUs (AMD EPYC).", "r²SCAN bands of a free sheet with spin–orbit coupling in VASP, on 24×24 k-points (6 atoms): 362 s on 16 vCPUs (AMD EPYC).", "r²SCAN+rVV10 search for the stack's spacing in VASP, on 3×3 k-points (73 atoms): 4,154 s on 16 vCPUs (AMD EPYC).", "r²SCAN+rVV10 relaxation of the stack in VASP, on 3×3 k-points, 2 runs (73 atoms): 970 to 2,414 s each on 16 vCPUs (AMD EPYC).", "r²SCAN+rVV10 energy and dipole of the stack in VASP, on 3×3 k-points (73 atoms): 1,637 s on 16 vCPUs (AMD EPYC).", "r²SCAN+rVV10 energy and dipole of the stack's lower sheet in VASP, on 3×3 k-points (49 atoms): 580 s on 16 vCPUs (AMD EPYC).", "r²SCAN+rVV10 energy and dipole of the stack's upper sheet in VASP, on 3×3 k-points (24 atoms): 483 s on 16 vCPUs (AMD EPYC)."]}